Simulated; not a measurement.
{"material": "amorphous Si₅₀K₃₀P₁₂Na₈ oxide", "nominal_atomic_percent": {"K": 12.05, "Na": 3.21, "O": 59.84, "P": 4.82, "Si": 20.08}, "how_its_cells_were_made": "The learned potential PET-MAD-S 1.6 cooled 6 melts of about 100 atoms (starting temperature 3900 to 4500 K) at 85 to 98 K/ps, with its pressure corrected to DFT's, to 45% of their starting temperature, and then to 300 K in a few ps. VASP, in r²SCAN+rVV10 without spin, then relaxed each glass's atoms and volume at 0 K. Springs kept the hot anions from pairing. So fast a quench leaves more disorder than a real glass has, and the composition may really crystallise or unmix.", "cell": "Number 6 of 6. One cell's values scatter about the glass's.", "atoms_in_the_cell": {"K": 12, "Na": 3, "O": 60, "P": 5, "Si": 20}, "structure": {"method": "A learned potential's quench, last relaxed in r²SCAN+rVV10 by our DFT code.", "cubic_cell_side_angstrom": 11.62, "positions_angstrom": {"K": [[7.86, 10.89, 3.17], [7.39, 8.97, 6.99], [1.48, 10.08, 10.68], [11.25, 3.01, 1.56], [0.99, 1.61, 9.35], [6.02, 2.0, 7.35], [4.48, 0.85, 10.95], [4.83, 2.73, 2.61], [5.49, 4.15, 10.58], [1.98, 6.32, 7.25], [1.83, 6.8, 1.14], [5.7, 7.85, 3.93]], "Na": [[3.96, 8.18, 9.18], [9.81, 3.18, 4.73], [1.17, 11.46, 2.25]], "O": [[3.23, 0.07, 1.59], [7.89, 9.42, 9.67], [8.85, 1.03, 1.08], [8.56, 2.06, 8.88], [11.31, 10.36, 4.13], [1.53, 4.28, 9.21], [10.71, 3.6, 9.38], [3.6, 10.33, 4.05], [2.93, 2.99, 10.95], [11.5, 0.5, 0.56], [5.81, 7.66, 0.72], [8.91, 3.16, 11.25], [8.96, 11.33, 7.87], [0.1, 6.34, 9.13], [3.22, 5.51, 10.75], [6.85, 5.02, 3.52], [9.87, 9.6, 6.14], [10.74, 8.32, 10.83], [2.14, 1.83, 6.5], [2.12, 10.85, 6.75], [6.51, 2.37, 0.62], [8.5, 3.45, 2.14], [10.33, 5.64, 10.88], [4.58, 6.86, 7.34], [0.93, 4.58, 11.38], [9.98, 1.12, 3.74], [1.96, 8.76, 8.48], [4.31, 0.45, 6.03], [5.95, 3.15, 4.96], [6.07, 10.14, 5.27], [10.84, 0.43, 6.16], [8.22, 4.57, 9.08], [10.67, 7.71, 4.37], [5.04, 9.73, 1.97], [6.03, 10.11, 11.27], [7.0, 0.11, 9.64], [1.2, 4.7, 2.74], [0.71, 8.78, 6.09], [10.52, 7.92, 1.81], [2.68, 3.08, 4.09], [5.25, 0.31, 3.46], [9.17, 7.09, 8.96], [3.39, 0.8, 8.58], [5.92, 5.59, 5.67], [9.37, 5.81, 2.94], [7.38, 5.6, 1.1], [2.41, 5.55, 4.83], [7.01, 6.44, 7.69], [11.52, 10.39, 8.07], [5.51, 9.83, 8.83], [0.95, 1.02, 4.26], [9.65, 10.2, 0.8], [8.24, 8.22, 3.28], [8.41, 7.9, 0.29], [9.69, 0.2, 10.34], [0.64, 3.61, 5.04], [8.14, 4.32, 5.6], [6.92, 6.46, 10.31], [3.6, 8.85, 11.44], [5.42, 4.49, 7.93]], "P": [[1.75, 4.45, 4.1], [2.33, 4.31, 10.59], [6.6, 10.14, 9.79], [5.6, 5.8, 7.24], [6.78, 4.38, 5.0]], "Si": [[10.45, 6.97, 9.95], [7.87, 6.14, 9.03], [8.07, 5.0, 2.43], [4.87, 11.06, 4.88], [9.6, 7.45, 3.13], [11.07, 0.34, 4.53], [11.07, 9.06, 5.13], [7.15, 6.95, 0.23], [9.12, 3.37, 9.68], [0.02, 4.86, 9.97], [9.81, 8.63, 0.54], [3.05, 0.53, 7.08], [1.63, 2.25, 5.06], [1.27, 9.64, 7.4], [9.99, 0.12, 0.33], [8.56, 0.46, 9.24], [10.3, 10.85, 7.12], [5.0, 9.08, 0.48], [8.06, 2.45, 0.86], [4.17, 10.97, 2.62]]}}, "density": {"method": "The volume that VASP's r²SCAN+rVV10 gave after the learned potential's quench.", "known_error": "It was 4% from the measured density (root mean square) in 45 oxide glasses and dense films.", "g_per_cm3": 2.34}, "thermal_conductivity": {"method": "Calculated by the harmonic theory of Allen and Feldman, in r²SCAN+rVV10 without spin, by our plane-wave PAW DFT code. That relaxed the cell's atoms again at its volume, to 0.003 eV/Å, and found its force constants by perturbation theory, at 500 eV and Γ. They were interpolated to 4×4×4 wavevectors, with the long-ranged forces of the Born charges. A mode's diffusivity sums its couplings to the others by the heat flux, and we gave that sum's delta function a Gaussian's standard deviation of 1.3 meV, which is four spacings of the lower half of the modes. The modes have Bose–Einstein statistics, and the structure is frozen at every temperature. Anharmonicity, the long free paths of sound waves, any electrons' heat and a film's interfaces are left out.", "known_error": "It usually reads low, and it failed its check on films. For about 55 bulk oxide glasses at room temperature, it gave a median 0.8 of the measured value, and 0.65 to 1.1 for eight in ten. About a quarter of those were measured as diffusivities, which we multiplied by our own heat capacities. For 19 oxide and nitride films the median was 0.8 too, but that range was 0.5 to 1.6, and it predicted the changes between one laboratory's films no better than assuming none. In–Zn and In–Ga–Zn oxides read 0.45 to 0.75, and no oxide of Hf or Zr could be checked. Other temperatures are nearly unchecked, and the cold values can be much lower still, as Si₃N₄'s was at 100 K.", "cautions": ["Some of these results are doubtful; see the notes after them."], "at_300_k_w_per_m_k": 0.541, "along_x_y_and_z_at_300_k_w_per_m_k": [0.426, 0.631, 0.567], "by_temperature_w_per_m_k": {"100 K": 0.339, "150 K": 0.42, "200 K": 0.473, "250 K": 0.512, "300 K": 0.541, "400 K": 0.583, "500 K": 0.61, "600 K": 0.628}, "notes_on_the_results": {"cautions": ["In this cell, some interpolated modes away from Γ are imaginary, and are left out."]}}, "dielectric_response": {"method": "Perturbation theory in r²SCAN+rVV10 by our DFT code, on a shifted 2×2×2 mesh, with the ions' part from the harmonic modes at Γ. One soft mode can dominate that part in a cell.", "known_error": "These weren't themselves checked against measurements. In 356 oxide cells both constants were a median 2% above those of a method in VASP, whose static constant erred by about 25% against measured oxides. That one was 1.6 to 1.8 times too high for five of nine films with much La or Zr, and only 0.4 to 0.6 of the four highest measured constants, those of Nb₂O₅, SrTa₂O₆, LaLuO₃ and a bismuth borate.", "electronic_dielectric_constant": 2.19, "static_dielectric_constant": 7.08, "mean_born_charges_e": {"K": 1.18, "Na": 1.08, "O": -1.53, "P": 2.99, "Si": 2.99}}, "run_times": ["r²SCAN+rVV10 relaxation, perturbation theory with a field and Allen–Feldman sums in our DFT code (100 atoms): 482 s on 16 vCPUs (AMD EPYC)."]}